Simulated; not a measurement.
{"formula": "K4Cu3(HAsO4)2(AsO4)2", "space_group": "P2_1/c", "property": "magnetic ground state among collinear orders", "method": {"name": "r²SCAN+U (U = 3 eV on Cu)", "program": "dft", "known_error": "It can choose the wrong order, or give one to a crystal that really has none, and on three antiferromagnets of divalent Cu in our tests, r²SCAN with a U made the strongest coupling 1.3 to 1.9 times the measured one. Its competing phases and elements may have used any of our builds. Put on one zero, their energies agreed within 0.13 meV per atom in nine of ten, but about one magnetic run in fifty ended in another state."}, "notes": ["The moments are spins alone, and a site's is that within a sphere whose radius is about 0.4 of its atom's shortest bond.", "A label such as Cu1 counts that element's sites, in the structure's order.", "In our tests on ten oxides and oxychlorides of divalent Cu, the gap in r²SCAN with a U missed measured ones by 0.4 eV on average, and was from 1.0 too narrow to 0.4 too wide."], "caution": "Some of these results are doubtful; see the notes after them.", "values": {"magnetic_order": "antiferromagnetic", "kind_of_order_is_decided_in_this_method": true, "net_moment_μB_per_formula_unit": 0.0, "site_moments_μB": {"Cu1": [0.7, -0.7], "Cu2": [0.73, -0.73], "O3": [0.04, -0.04], "O4": [0.05, -0.05], "O5": [0.05, -0.05], "O7": [0.05, -0.05]}, "list_of_orders": [{"order": "spins opposed in all of the Cu1–Cu2 pairs at 3.62 Å, none at 3.99 Å and all of the Cu2–Cu2 pairs at 7.15 Å", "energy_meV_per_magnetic_atom": -11.7}, {"order": "the ground state's order (spins opposed in all of the Cu1–Cu2 pairs at 3.62 Å, none at 3.99 Å and none of the Cu2–Cu2 pairs at 7.15 Å)", "energy_meV_per_magnetic_atom": -11.7}, {"order": "spins opposed in all of the Cu1–Cu2 pairs at 3.62 Å, half at 3.99 Å and all of the Cu2–Cu2 pairs at 7.15 Å", "energy_meV_per_magnetic_atom": -11.4}, {"order": "parallel spins", "energy_meV_per_magnetic_atom": 0}]}, "structure": {"cell": {"a": 9.45, "b": 10.027, "c": 9.65, "beta": 118.21}, "sites": [["K", "4e", 0.2629, 0.006, 0.8228], ["K", "4e", 0.4068, 0.1229, 0.3386], ["Cu", "2a", 0, 0, 0], ["Cu", "4e", 0.1173, 0.6541, 0.879], ["H", "4e", 0.3792, 0.1985, 0.6202], ["As", "4e", 0.1017, 0.207, 0.4545], ["As", "4e", 0.3154, 0.668, 0.689], ["O", "4e", 0.007, 0.1494, 0.8582], ["O", "4e", 0.0557, 0.0743, 0.3397], ["O", "4e", 0.0854, 0.1955, 0.6207], ["O", "4e", 0.2163, 0.5395, 0.567], ["O", "4e", 0.2486, 0.6795, 0.1092], ["O", "4e", 0.3021, 0.2491, 0.518], ["O", "4e", 0.3163, 0.6541, 0.8652], ["O", "4e", 0.4929, 0.141, 0.7719]], "relaxed_in": "r²SCAN+U (U = 3 eV on Cu)", "starting_structure": "a calculated one from the Materials Project"}, "ground_state": {"method": "r²SCAN+U", "program": "dft", "energy_above_hull_meV_per_atom": 0}, "notes_on_the_results": {"notes": ["By their coarse meshes of k-points, the list's energies can be several meV off.", "Spins are opposed in all of the Cu1–Cu2 pairs at 3.63 Å and in none at 3.98 Å. The spins form alternating (101) layers, 2.5 Å apart.", "This is the lowest state found from 21 collinear starts. The list's distances and energies, per Cu, are from rougher runs with fewer k-points, on the structure relaxed from parallel spins. With the two compared states relaxed and with the full k-points, this state lies 12.2 meV per Cu below parallel spins. The list leaves out further states, from −11.0 up.", "The electrons with a U may settle in several states, and this is the lowest that a search found in this cell."]}}